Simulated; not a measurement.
{"formula": "Cu2ZnMnS4", "space_group": "I-42m", "property": "plasma frequency and Fermi velocity", "method": {"name": "r²SCAN", "program": "The DFT code and BoltzTraP2 26.3.1", "known_error": "In our tests on 28 metals, its plasma frequencies missed the measured ones by 13% in the median and were mostly too high, most of all in the magnets Fe and FeSn, at 1.7 and 2.6 times the measured."}, "notes": ["BoltzTraP2 interpolated the bands from 330 irreducible k-points. The sums over the Fermi surface are at 300 K, without spin–orbit coupling. The plasma frequency is Drude's, unscreened. All electrons are taken to have one mean free path λ, which isn't calculated. Correlations that make electrons heavier are left out.", "These are the figures of the magnetic order that is given, and can change much with that order.", "The remaining notes are on the crystal's structure and ground state.", "Without a U, r²SCAN can turn an insulating sulfide or selenide with moments into a metal, as r²SCAN did GaV₄S₈ in our tests, though most such metals had no gap in HSE06 either.", "r²SCAN can give a metal moments that are too large, or that the real one lacks, and can choose the wrong order."], "caution": "The crystal's structure or ground state is in some doubt; see the notes after the results.", "values": {"plasma_frequency_eV": 2.45, "rms_fermi_velocity_1e5_m_per_s": 3.62, "resistivity_times_mean_free_path_1e-16_ohm_m2": 33.7, "lowest_plasma_frequency_eV": 2.37, "highest_plasma_frequency_eV": 2.59, "resistivity_times_mean_free_path_along_best_axis_1e-16_ohm_m2": 32.1, "resistivity_times_mean_free_path_along_worst_axis_1e-16_ohm_m2": 34.6, "spin_polarisation_of_current_percent": 100}, "structure": {"cell": {"a": 5.303, "c": 10.574}, "sites": [["Cu", "4d", 0, 0.5, 0.25], ["Zn", "2a", 0, 0, 0], ["Mn", "2b", 0, 0, 0.5], ["S", "8i", 0.2482, 0.2482, 0.3712]], "relaxed_in": "r²SCAN", "starting_structure": "a calculated one from the Alexandria database"}, "ground_state": {"method": "r²SCAN", "program": "dft", "energy_above_hull_meV_per_atom": 33, "magnetic_order": "ferrimagnetic"}, "notes_on_the_results": {"notes": ["The plasma frequency is 2.37 eV in the ab plane and 2.59 along c, with a root mean square of 2.45.", "The resistivity times λ is 34.6 × 10⁻¹⁶ Ω m² in the ab plane and 32.1 along c, with a harmonic mean of 33.7.", "The mean plasma frequency is 2.45 eV for the majority spin and 0.00 eV for the minority spin, which add in squares. In these sums the two spins have 0.32 and 0.00 states per eV and atom. With one relaxation time, the current's spin polarisation is 100%, in favour of the majority spin.", "The remaining notes are on the crystal's structure and ground state.", "The Mn ions lie on a symmetry axis and, by a rough count from the net moment, may have their d level partly filled. Uniform strains that split it led to no clearly lower state, but no run started from a Jahn–Teller distortion that alternates from ion to ion. So r²SCAN could have missed a gap that needs such a distortion, or an order of the orbitals or charges."]}, "run_times": {"this_property": ["r²SCAN single point with band energies, 5 runs (8 atoms, 600 k-points, spin-polarised): from 22 s (bands at 66 k-points) to 39 s (bands at 330 k-points) on 16 vCPUs, summing to 2.6 min.", "BoltzTraP2, band interpolation and Boltzmann transport, 3 runs (8 atoms, 9 bands): from 4 s (66 irreducible k-points) to 5 s (330 irreducible k-points) on 4 vCPUs, summing to 14 s.", "Together these used 42 vCPU-minutes."]}}